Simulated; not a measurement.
{"title": "H₂O replacing CH₃ on (*N)₂(*NH)Si(CH₃), on β-Si₃N₄(0001) with 6.0 NH₂ and 6.0 NH per nm²", "sort": "exchange of an end group", "process": "chemical etching, by neutral molecules or atoms in a vacuum, with no ions, light or solvent", "equation": "(*N)₂(*NH)Si(CH₃) + H₂O(g) → (*N)₂(*NH)Si(OH) + CH₄(g)", "notation": "A star marks an atom that is bound to the rest of the solid, a dot a dangling bond, and (g) one molecule or atom in the gas.", "surface": "β-Si₃N₄(0001) with 6.0 NH₂ and 6.0 NH per nm². On the reacting Si atom, CH₃ took the place of NH₂.", "molecules": ["H₂O, water"], "series": [{"series": "A molecule breaks one of a surface atom's bonds (the proton's relay: none; the surface: β-Si₃N₄(0001) with 6.0 NH₂ and 6.0 NH per nm²; the site: 1; the bond: to CH₃; the atom's end groups: (CH₃); the atom's bonds to the solid: 3)", "what_changes": "the etchant", "here": "H₂O"}, {"series": "A molecule breaks one of a surface atom's bonds (the etchant: H₂O; the proton's relay: none; the surface: β-Si₃N₄(0001) with 6.0 NH₂ and 6.0 NH per nm²; the site: 1; the atom's bonds to the solid: 3; the kind of bond: an end group's)", "what_changes": "the atom's end groups", "here": "(CH₃), bond to CH₃"}, {"series": "A molecule breaks one of a surface atom's bonds (the etchant: H₂O; the proton's relay: none; the atom's end groups: (CH₃); the atom's bonds to the solid: 3; the kind of bond: an end group's)", "what_changes": "the surface and its site", "here": "β-Si₃N₄(0001) with 6.0 NH₂ and 6.0 NH per nm²; site 1; (*N)₂(*NH)Si(CH₃); bond to CH₃"}], "method": {"slab": "The slab was cut from the bulk crystal, with five atomic planes. Its lowest layers are held at the bulk's places, and their cut bonds are capped with H. Its top was annealed with the learned potential PET-MAD-S 1.6, and r²SCAN+rVV10 then chose among several forms. For this record DFT relaxed all but the 60 held atoms of the slab's 160 (Si₄₅CH₄₆N₆₈), in a periodic cell of 13.16 by 13.16 Å at 120° (1.50 nm²) that is 25 Å high. The cell's sides and the held atoms' places were set beforehand, with our DFT code, another plane-wave PAW code.", "dft": "Plane-wave PAW DFT in VASP 6.6.1, with a cutoff of 500 eV, the Γ point alone, Gaussian smearing of 0.01 eV and a dipole correction. Each gas is one molecule in a box, at the same cutoff. The PAW datasets are VASP's C_GW_new, H_GW, N_GW_new, O_GW_new and Si, whose projectors are applied in real space on slabs. Structures were converged on r²SCAN+rVV10's own forces, to 0.03 eV/Å unless a doubt says otherwise, by our optimiser, in which a learned potential only chooses the next point. Each energy is then a single point from a fresh start, with its total moment held at a whole number. Where a closed shell on a slab had orbitals that polarise easily, or a narrow gap, a start with opposed moments was tried too, and a triplet if that won, if the gap was narrow or, in r²SCAN+rVV10, if one atom had filled and empty levels close together. A molecule with a small gap was tried at other total moments. Other methods began from r²SCAN+rVV10's moments, and on a slab kept an open shell's total. The lowest state is given, and that search can miss a lower one. The values in HSE06-D3(BJ), rev-vdW-DF2 and RPBE are such single points on r²SCAN+rVV10's structures, and not those methods' own minima or saddles. RPBE has no dispersion term, so can put a state that dispersion binds, as it does a large adsorbed molecule, far too high. Short launches in RPBE start each run, seed its spins, and print the charges of r²SCAN+rVV10's orbitals, which they then hold still. Their energies and forces, of which VASP can warn, aren't used. HSE06's exact exchange is on VASP's coarser grid (PRECFOCK = Fast), which by an estimate puts about 1% of such cases off by 0.02 to 0.05 eV, or over 10% of a small value.", "search": "Paths were searched with the potential PET-MAD (PET-MAD-S 1.6, learned from r²SCAN without spin), with D3(BJ) added. From 1 choice of reacting atoms it relaxed 154 poses with the bonds half made, tried to climb from 5 of them to saddles, and drove the bonds from 16 other starts, and found 3 paths, repeats included. 5 of the lowest paths were then tried in DFT. Those counts are of one of this case's two tries. Each saddle has a negative curvature in DFT, and was followed down on both sides. A lower path, or another reaction altogether, may exist. Any barrier between the gas and the path's start wasn't searched for in DFT. Beside those counts, a second search from 23 new starts, with another learned potential, offered DFT two further paths. The lowest product was also sought by a second search, from new starts. DFT also relaxed an adsorbed form that an earlier search had met on this surface, for this step or another. That gave the adsorbed complex. ", "clusters": "A value “on a cluster” is the slab's in HSE06-D3(BJ), plus the named method's less HSE06-D3(BJ)'s on CH16N4OSi3, which is cut from each structure around the reacting atoms, with H on its 9 cut bonds. A gas is its own cluster. Those runs are PySCF's, all-electron and scalar-relativistic (X2C), with density fitting and no counterpoise correction. The functionals are in x2c-TZVPPall with added diffuse functions, and the VV10 and rVV10 terms are evaluated on densities that were converged without them. CCSD(T) is on restricted Hartree–Fock orbitals in x2c-TZVPPall, with a frozen core, and without the empty natural orbitals that MP2 and HSE06 hardly fill. MP2 adds those orbitals and the step to x2c-QZVPPall with diffuse functions, without extrapolating. Whatever the cluster leaves out, such as most of a molecule's binding by dispersion, stays the hybrid's. As a test of the cut, the change from r²SCAN+rVV10 to HSE06-D3(BJ) in the barrier differs by 0.09 eV between cluster and slab, or 3% of that value. In six steps of deposition, ωB97M-V's values on a cluster lay a mean 0.07 eV (6%) from its values on the whole slab in our DFT code, mostly binding more, and 0.19 eV (25%) for one adsorption.", "zero_point_terms": "They are harmonic, from the vibrations of 14 atoms at and around the reacting bonds, with all the others held. DFT's are from central differences of 0.03 Å, which soften the turning of an X–H, so that a free H₂'s or HF's reads up to about 200i cm⁻¹. "}, "known_errors": ["Where 17 saddles from the same search were set against experiments, mostly for small molecules on silicon and metals, r²SCAN+rVV10's energy from the gas was off by 0.38 eV on average (70% of their mean size), and too low in 16. Against seven measured activation energies of eliminations from silanes, halodisilanes and germanes in the gas, r²SCAN+rVV10 with zero-point terms was off by 0.18 eV on average (8%), and missed our mark on the changes between like reactions (0.28 eV off, or about 100% of their mean size). On those molecules ωB97M-V (7%) and CCSD(T) (5%) met our marks. The highest step of one atom's removal didn't predict the measured activation energies of eight whole etches of Si and SiO₂, and missed our mark. Three of those, all by halogens or their atoms, had a stage for which no path to a stable product was found, and the other five were off by 0.8 eV on average (about 80%). These checks, and any counts of repeated searches, are from calculations in our DFT code, another code. The quickest 26 of 28 steps that were searched afresh in both codes had the same sort of outcome, though in one a search found only a part of the path. Their r²SCAN+rVV10 barriers and other energies differed by a mean 0.018 eV (under 2%), and by at most 0.05 eV but for two reaction energies (0.13 and 0.28 eV), whose searches probably found different products. The other 2 weren't compared.", "In a random 44 steps with a whole barrier, a harder search from another seed moved that by a mean 0.04 eV (3%), and lowered no highest saddle by over 0.05 eV, but in two it found only a barrier 0.3 or 0.5 eV (5 or 48%) higher. Of eight with a partial or stray path, it lowered one by 1.05 eV (75% of those barriers' mean). Of 11 with no barrier, it gave a saddle in one. ", "Energies are electronic ones, extrapolated to no smearing, with no zero-point, thermal or entropy terms and no spin–orbit coupling. They hold for this slab and coverage, and the slab's size wasn't varied for this case."], "doubts": ["The crystal's own narrow channels run straight through the slab, to its held back."], "reacting_bonds": {"mechanism_searched": "The reacting Si atom gains OH, and the C atom from which it parts gains H.", "site_and_mechanism": "directly", "bonds_to_form": ["Si85–O161", "C157–H162"], "bonds_to_break": ["O161–H162", "Si85–C157"]}, "outcome": "One saddle was found on the path. On the way other bonds change, and later change back (in the saddle, N103–H163 formed, and O161–H163 parted). A proton is held on the way by the surface's own N, so the surface helps this path as a base or a relay would. ", "values": [{"quantity": "barrier", "definition": "The energy of the saddle less that of the adsorbed complex. The path itself starts 0.11 eV above the latter, and no barrier between those two was calculated.", "eV": {"r²SCAN+rVV10": 2.72, "CCSD(T) on a cluster": 2.85, "HSE06-D3(BJ)": 2.76, "rev-vdW-DF2": 2.56, "RPBE": 2.76, "ωB97M-V on a cluster": 2.82}, "agreement": "The slab's 3 methods with dispersion span 0.20 eV, or 7% of r²SCAN+rVV10's value.", "zero_point_term_to_add_eV": {"r²SCAN+rVV10": -0.06}}, {"quantity": "saddle's energy from the gas", "definition": "The energy of the saddle less that of the reactants apart. It's negative where the saddle lies below the gas's level.", "eV": {"r²SCAN+rVV10": 2.16, "CCSD(T) on a cluster": 2.37, "HSE06-D3(BJ)": 2.27, "rev-vdW-DF2": 2.1, "RPBE": 2.69, "ωB97M-V on a cluster": 2.33}, "agreement": "The slab's 3 methods with dispersion agree on the sign, and span 0.17 eV, or 8% of r²SCAN+rVV10's value. RPBE, without dispersion, has the same sign as r²SCAN+rVV10.", "zero_point_term_to_add_eV": {"r²SCAN+rVV10": 0.04}}, {"quantity": "reverse barrier", "definition": "The energy of the saddle less that of the path's end.", "eV": {"r²SCAN+rVV10": 3.91, "CCSD(T) on a cluster": 4.07, "HSE06-D3(BJ)": 3.92, "rev-vdW-DF2": 3.73, "RPBE": 4.2, "ωB97M-V on a cluster": 4.0}, "agreement": "The slab's 3 methods with dispersion span 0.19 eV, or 5% of r²SCAN+rVV10's value.", "zero_point_term_to_add_eV": {"r²SCAN+rVV10": -0.03}}, {"quantity": "adsorption energy", "definition": "The energy of the adsorbed complex less that of the reactants apart. It's negative where the gas binds, before it reacts. Only places near the reacting sites were searched.", "eV": {"r²SCAN+rVV10": -0.56, "CCSD(T) on a cluster": -0.48, "HSE06-D3(BJ)": -0.49, "rev-vdW-DF2": -0.47, "RPBE": -0.07, "ωB97M-V on a cluster": -0.49}, "agreement": "The slab's 3 methods with dispersion agree on the sign, and span 0.09 eV, or 16% of r²SCAN+rVV10's value. RPBE, without dispersion, has the same sign as r²SCAN+rVV10.", "zero_point_term_to_add_eV": {"r²SCAN+rVV10": 0.1}}, {"quantity": "reaction energy", "definition": "The energy of the products apart less that of the reactants apart. It's negative where the step releases energy. The surface after was relaxed from this path's end, and may not be in its lowest form.", "eV": {"r²SCAN+rVV10": -1.6, "CCSD(T) on a cluster": -1.55, "HSE06-D3(BJ)": -1.48, "rev-vdW-DF2": -1.5, "RPBE": -1.55, "ωB97M-V on a cluster": -1.51}, "agreement": "The slab's 3 methods with dispersion agree on the sign, and span 0.12 eV, or 8% of r²SCAN+rVV10's value. RPBE, without dispersion, has the same sign as r²SCAN+rVV10.", "zero_point_term_to_add_eV": {"r²SCAN+rVV10": 0.04}}, {"quantity": "reaction energy before anything leaves", "definition": "The energy of the path's end less that of the reactants apart.", "eV": {"r²SCAN+rVV10": -1.75, "CCSD(T) on a cluster": -1.7, "HSE06-D3(BJ)": -1.65, "rev-vdW-DF2": -1.64, "RPBE": -1.5, "ωB97M-V on a cluster": -1.67}, "agreement": "The slab's 3 methods with dispersion agree on the sign, and span 0.11 eV, or 6% of r²SCAN+rVV10's value. RPBE, without dispersion, has the same sign as r²SCAN+rVV10.", "zero_point_term_to_add_eV": {"r²SCAN+rVV10": 0.07}}, {"quantity": "desorption energy of what leaves", "definition": "The energy of the products apart less that of the path's end. It includes the surface's relaxation afterwards, and no barrier to it was searched for.", "eV": {"r²SCAN+rVV10": 0.15, "CCSD(T) on a cluster": 0.16, "HSE06-D3(BJ)": 0.17, "rev-vdW-DF2": 0.14, "RPBE": -0.05, "ωB97M-V on a cluster": 0.15}, "agreement": "The slab's 3 methods with dispersion agree on the sign, and span 0.03 eV, or 20% of r²SCAN+rVV10's value. RPBE, without dispersion, has the opposite sign to r²SCAN+rVV10.", "zero_point_term_to_add_eV": {"r²SCAN+rVV10": -0.02}}], "rate_constants": {"about": "log₁₀ of rates in s⁻¹ over one saddle at one site, by harmonic transition-state theory. Each takes its method's energies, and r²SCAN+rVV10's quantum vibrations of the atoms that the zero-point terms cover, with those under 50 cm⁻¹ raised to that. The spread is that of the methods with dispersion. It isn't the whole error, since tunnelling, other paths, anharmonic motion and the other atoms' entropy are left out. None is given where a barrier is too low for the theory, or from a molecule that the method binds by under 3kT. They haven't been checked against measurements, and aren't rates of growth or etching.", "tables": [{"of": "From the gas over the saddle. It's for a free site and an ideal gas at 1 Torr, and holds while adsorbed molecules mostly desorb again. None is given where they would mostly fill the site.", "rates": [{"celsius": 25, "log10_per_second": {"r²SCAN+rVV10": -34.4, "CCSD(T) on a cluster": -37.9, "HSE06-D3(BJ)": -36.3, "rev-vdW-DF2": -33.4, "RPBE": -43.4, "ωB97M-V on a cluster": -37.3}, "spread_in_decades": 4.5}, {"celsius": 250, "log10_per_second": {"r²SCAN+rVV10": -18.7, "CCSD(T) on a cluster": -20.7, "HSE06-D3(BJ)": -19.7, "rev-vdW-DF2": -18.1, "RPBE": -23.8, "ωB97M-V on a cluster": -20.3}, "spread_in_decades": 2.6}, {"celsius": 600, "log10_per_second": {"r²SCAN+rVV10": -10.2, "CCSD(T) on a cluster": -11.4, "HSE06-D3(BJ)": -10.8, "rev-vdW-DF2": -9.8, "RPBE": -13.3, "ωB97M-V on a cluster": -11.2}, "spread_in_decades": 1.6}]}, {"of": "From the adsorbed complex over the saddle. The molecule can desorb instead, so this doesn't rank gases by how readily they react.", "rates": [{"celsius": 25, "log10_per_second": {"r²SCAN+rVV10": -32.3, "CCSD(T) on a cluster": -34.4, "HSE06-D3(BJ)": -32.9, "rev-vdW-DF2": -29.6, "RPBE": null, "ωB97M-V on a cluster": -33.9}, "spread_in_decades": 4.8}, {"celsius": 250, "log10_per_second": {"r²SCAN+rVV10": -12.9, "CCSD(T) on a cluster": -14.1, "HSE06-D3(BJ)": -13.3, "rev-vdW-DF2": -11.4, "RPBE": null, "ωB97M-V on a cluster": -13.8}, "spread_in_decades": 2.7}, {"celsius": 600, "log10_per_second": {"r²SCAN+rVV10": -2.6, "CCSD(T) on a cluster": -3.3, "HSE06-D3(BJ)": -2.9, "rev-vdW-DF2": -1.7, "RPBE": null, "ωB97M-V on a cluster": -3.2}, "spread_in_decades": 1.6}]}, {"of": "Backwards from the path's end over the saddle. The molecule can desorb instead, so this doesn't rank gases by how readily they react.", "rates": [{"celsius": 25, "log10_per_second": {"r²SCAN+rVV10": -54.7, "CCSD(T) on a cluster": -57.4, "HSE06-D3(BJ)": -54.8, "rev-vdW-DF2": -51.7, "RPBE": null, "ωB97M-V on a cluster": -56.2}, "spread_in_decades": 5.7}, {"celsius": 250, "log10_per_second": {"r²SCAN+rVV10": null, "CCSD(T) on a cluster": -28.3, "HSE06-D3(BJ)": -26.8, "rev-vdW-DF2": null, "RPBE": null, "ωB97M-V on a cluster": null}}]}]}, "notes": ["A separate search over sites and conformers found no product of this equation alone that lies more than 0.05 eV below this path's."], "states": {"about": "All of these are r²SCAN+rVV10's, unless a key names another method. An atom's number is its place in the cell, and a bonded neighbour is any atom within about 1.3 times the sum of the covalent radii, which at a saddle can be a mere contact. Energies count from the surface before the step, with any arriving gas far away. An imaginary wavenumber is from DFT's curvature along a direction that the optimiser's model gave, so its size is roughly a lower limit. Stiff vibrations are the harmonic ones above 1300 cm⁻¹, of the atoms around the reacting bonds alone. A slab's gap and edges are those of the whole thin slab at its k-points, surface states and underside included, so they aren't the material's own. Where a molecule has no bound empty level, its LUMO is a state of its box. The dipole is the whole cell's, and is positive where its positive end is on top. Bader's charges are from VASP's smooth valence density, in basins that critic2 found, and in tests lay up to 0.23 e from those of our DFT code (about 6% of Si's, and 10% of H's). ", "in_order": [{"state": "the surface before the step", "is": "a minimum", "lengths_Å": {"Si85–C157": 1.87}, "stiff_vibrations_per_cm": [1435, 1449, 2999, 3079, 3115, 3384, 3434], "bonded_neighbours_Å": {"Si85": "N99 1.71, N94 1.74, N79 1.74, C157 1.87", "C157": "H158 1.09, H159 1.09, H160 1.10, Si85 1.87"}, "bader_charges_e": {"Si85": 3.02, "C157": -0.63}, "gap_eV": {"r²SCAN+rVV10": 3.74, "HSE06-D3(BJ)": 4.18}, "band_edges_from_the_vacuum_eV": {"r²SCAN+rVV10": {"highest_filled": -4.31, "lowest_empty": -0.57}, "HSE06-D3(BJ)": {"highest_filled": -4.92, "lowest_empty": -0.74}}, "dipole_e_Å": 0.7}, {"state": "the arriving gas", "is": "a molecule of H₂O", "lengths_Å": {"O161–H162": 0.96}, "stiff_vibrations_per_cm": [1629, 3778, 3882], "bonded_neighbours_Å": {"O161": "H162 0.96, H163 0.96", "H162": "O161 0.96"}, "bader_charges_e": {"O161": -1.25, "H162": 0.62}, "homo_lumo_gap_eV": {"r²SCAN+rVV10": 7.19, "HSE06-D3(BJ)": 7.95}}, {"state": "the adsorbed complex", "is": "a minimum off the path, the lowest that was found with the gas whole, which may lie at another site", "energy_eV": -0.56, "lengths_Å": {"O161–H162": 0.98, "H163–N134": 1.89, "H162–N148": 1.95}, "bonded_neighbours_Å": {"N134": "H136 1.02, H138 1.02, Si87 1.75", "N148": "H151 1.02, H154 1.02, Si91 1.75", "O161": "H162 0.98, H163 0.98", "H162": "O161 0.98", "H163": "O161 0.98"}, "bader_charges_e": {"N134": -1.61, "N148": -1.62, "O161": -1.34, "H162": 0.64, "H163": 0.64, "sum over the atoms from the gas": -0.07}, "gap_eV": {"r²SCAN+rVV10": 3.91, "HSE06-D3(BJ)": 4.44}, "dipole_e_Å": 0.39}, {"state": "the path's start", "is": "a minimum", "energy_eV": -0.46, "lengths_Å": {"Si85–O161": 5.96, "C157–H162": 5.25, "O161–H162": 0.96, "Si85–C157": 1.87}}, {"state": "the saddle", "is": "a saddle", "energy_eV": 2.16, "lengths_Å": {"Si85–O161": 1.74, "C157–H162": 1.88, "O161–H162": 0.97, "Si85–C157": 2.66}, "angles_deg": {"H162–O161–Si85": 105, "C157–Si85–O161": 69, "O161–H162–C157": 130, "Si85–C157–H162": 55}, "imaginary_wavenumber_per_cm": 235, "bonded_neighbours_Å": {"Si85": "N99 1.74, N94 1.76, N79 1.80, O161 1.74", "C157": "H160 1.10, H158 1.10, H159 1.11", "O161": "H162 0.97, Si85 1.74", "H162": "O161 0.97"}, "bader_charges_e": {"Si85": 3.0, "C157": -0.38, "O161": -1.45, "H162": 0.63}, "gap_eV": {"r²SCAN+rVV10": 3.25, "HSE06-D3(BJ)": 3.63}, "dipole_e_Å": 0.41, "other_bonds_since_the_reactants": "N103–H163 formed, and O161–H163 parted"}, {"state": "the path's end", "is": "a minimum", "energy_eV": -1.75, "lengths_Å": {"Si85–O161": 1.64, "C157–H162": 1.09, "O161–H162": 2.51, "Si85–C157": 4.88}, "bonded_neighbours_Å": {"Si85": "O161 1.64, N99 1.71, N94 1.72, N79 1.74", "C157": "H158 1.09, H159 1.09, H162 1.09, H160 1.09", "O161": "H163 0.98, Si85 1.64", "H162": "C157 1.09"}, "bader_charges_e": {"Si85": 3.13, "C157": 0.0, "O161": -1.5, "H162": 0.02}, "gap_eV": {"r²SCAN+rVV10": 3.86, "HSE06-D3(BJ)": 4.31}, "dipole_e_Å": 0.53}, {"state": "the surface after the step", "is": "a minimum", "lengths_Å": {"Si85–O161": 1.64}, "stiff_vibrations_per_cm": [3310, 3390, 3430], "bonded_neighbours_Å": {"Si85": "O161 1.64, N99 1.71, N94 1.72, N79 1.74", "O161": "H163 0.98, Si85 1.64"}, "bader_charges_e": {"Si85": 3.13, "O161": -1.5}, "gap_eV": {"r²SCAN+rVV10": 3.91, "HSE06-D3(BJ)": 4.39}, "band_edges_from_the_vacuum_eV": {"r²SCAN+rVV10": {"highest_filled": -4.49, "lowest_empty": -0.58}, "HSE06-D3(BJ)": {"highest_filled": -5.08, "lowest_empty": -0.69}}, "dipole_e_Å": 0.55}, {"state": "the leaving gas", "is": "a molecule of CH₄", "lengths_Å": {"C157–H162": 1.09}, "bonded_neighbours_Å": {"C157": "H162 1.09, H158 1.09, H160 1.09, H159 1.09", "H162": "C157 1.09"}, "bader_charges_e": {"C157": 0.0, "H162": 0.01}, "homo_lumo_gap_eV": {"r²SCAN+rVV10": 9.68, "HSE06-D3(BJ)": 10.15}}]}, "structures": {"about": "Positions in Å of the reacting groups and the atoms that hold them, with the vacuum along +z. The minima and saddles are r²SCAN+rVV10's. The slab is periodic in its plane, so two bonded atoms may be printed a cell apart.", "the path's start": "N79 1.95 1.37 11.56; Si85 1.53 2.19 13.04; N94 2.20 3.79 13.16; N99 -0.17 2.43 12.95; N103 2.17 -1.08 12.93; C157 1.88 1.32 14.66; H158 1.64 2.04 15.44; H159 1.24 0.44 14.78; H160 2.91 0.99 14.82; O161 -2.22 -1.28 16.10; H162 -2.13 -1.08 17.04; H163 -2.16 -0.41 15.62", "the saddle": "N79 1.92 1.35 11.63; Si85 1.48 2.13 13.20; N94 2.18 3.75 13.22; N99 -0.15 2.62 12.86; N103 2.17 -1.06 12.99; C157 3.15 1.69 15.21; H158 2.42 1.95 16.00; H159 3.51 0.67 15.44; H160 4.00 2.35 15.42; O161 0.88 0.87 14.23; H162 1.51 0.82 14.97; H163 1.60 -0.34 13.52", "the path's end": "N79 1.95 1.37 11.54; Si85 1.53 2.21 13.00; N94 2.19 3.79 13.18; N99 -0.16 2.42 12.94; N103 2.19 -1.05 12.97; C157 4.36 1.90 16.97; H158 3.92 1.96 17.97; H159 4.96 0.99 16.89; H160 5.00 2.76 16.80; O161 2.01 1.35 14.32; H162 3.57 1.87 16.22; H163 1.91 0.39 14.13"}, "run_times": ["relaxations with the learned potential PET-MAD and D3(BJ) (160 atoms): 130 s on 8 vCPUs (AMD EPYC).", "search for the step's paths with the learned potential PET-MAD and D3(BJ), 2 runs (163 atoms): 8,297 to 9,539 s each on 16 vCPUs (AMD EPYC).", "starts for a second search with the learned potential PET-MAD and D3(BJ), 2 runs (163 atoms): 491 to 498 s each on 8 vCPUs (AMD EPYC).", "searches for saddles and their ends with a learned potential, and not DFT, 2 runs (163 atoms): 189 to 204 s each on one shared H100.", "single points on a second search's paths with the learned potential PET-MAD and D3(BJ) (163 atoms): 142 s on 4 vCPUs (AMD EPYC).", "search for the lowest product with the learned potential PET-MAD and D3(BJ) (163 atoms): 553 s on 16 vCPUs (AMD EPYC).", "first guesses at the step's saddles with the learned potential PET-MAD and D3(BJ) (163 atoms): 555 s on 16 vCPUs (AMD EPYC).", "relaxations with a learned potential, and not DFT (158 atoms): 29 s on one shared H100.", "checks of the proposed structures with the learned potential PET-MAD and D3(BJ) (163 atoms): 47 s on 8 vCPUs (Intel Xeon).", "single points of a molecule or a capped cluster in HSE06-D3(BJ), ωB97M-V, r²SCAN+rVV10, in a triple-zeta basis, in PySCF, 7 runs (3 to 25 atoms): 12 to 234 s each on 8 vCPUs (AMD EPYC, Intel Xeon).", "CCSD(T) of a molecule or a capped cluster in a triple-zeta basis, with MP2 in a quadruple-zeta one, in PySCF, 5 runs (20 to 25 atoms): 420 to 1,360 s each on 16 vCPUs (AMD EPYC, Intel Xeon).", "CCSD(T) of a molecule or a capped cluster in a triple-zeta basis, with MP2 in a quadruple-zeta one, in PySCF, 2 runs (3 to 5 atoms): 6 to 8 s each on 8 vCPUs (AMD EPYC, Intel Xeon)."]}